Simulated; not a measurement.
{"formula": "Bi2OS2", "space_group": "Cmc2_1", "property": "Seebeck coefficient against doping and temperature", "of": {"carriers": "holes"}, "method": {"name": "Boltzmann equation at a constant relaxation time, on HSE06's bands with spin–orbit coupling, as our own script fitted them to its levels and r²SCAN's", "program": "The DFT code and BoltzTraP2 26.3.1", "known_error": "In our only tests with gaps over 1 eV in r²SCAN, on three oxides and TiCoSb, whose gaps reach 2.2 eV, it fell short of all 14 measured coefficients, typically by a third."}, "notes": ["BoltzTraP2 interpolated the bands from 185 k-points that symmetry leaves distinct, and misses further points near the edges by about 4 meV.", "Each mass is that of one parabolic band with as many holes and the same conductivity or Seebeck coefficient.", "The values without an axis are for grains of all orientations side by side.", "While one sign of carrier conducts, the coefficient depends on how the relaxation time changes with energy, and not on its length. The second set of values has scattering in proportion to the density of states, which in doped crystals missed measurements by more, nearly always falling short, and sometimes had the wrong sign.", "The highest power factor is sought among the dopings of 10¹⁷ to 10²¹ per cm³ that give the coefficient the carriers' own sign, and leave the Fermi level within 0.5 eV of the gap.", "Doping only moves the Fermi level in the static crystal's bands, which is crude at 10²¹ per cm³. Phonon drag and polarons are left out, and whether the crystal can be so doped or so heated isn't calculated.", "The remaining notes are on the crystal's structure and ground state.", "Without spin–orbit coupling, the gap in r²SCAN of a compound of Pb, Bi or Po can be far wider than the real one, as it is in PbTe and Bi₂Te₃.", "With spin–orbit coupling a gap in r²SCAN is usually too narrow, so it needn't be nearer the real one than the gap without."], "caution": "The crystal's structure or ground state is in some doubt; see the notes after the results.", "values": {"net_doping_per_cm3": [1e+18, 1e+19, 1e+20, 1e+21], "seebeck_coefficient_microvolt_per_K": {"300 K": [490, 295, 121, 37], "600 K": [584, 387, 199, 69], "900 K": [645, 449, 257, 103]}, "seebeck_coefficient_with_scattering_by_density_of_states_microvolt_per_K": {"300 K": [435, 243, 82, -32], "600 K": [523, 326, 139, -18], "900 K": [571, 378, 184, 11]}, "seebeck_coefficient_by_axis_microvolt_per_K": {"a": {"300 K": [490, 294, 121, 22], "600 K": [578, 381, 191, 49], "900 K": [633, 438, 245, 89]}, "b": {"300 K": [492, 297, 122, 26], "600 K": [582, 384, 195, 51], "900 K": [636, 439, 246, 83]}, "c": {"300 K": [489, 293, 120, 57], "600 K": [590, 394, 209, 97], "900 K": [664, 467, 277, 127]}}, "conductivity_over_relaxation_time_1e18_per_ohm_m_s": {"300 K": [0.045, 0.45, 4.4, 29], "600 K": [0.041, 0.41, 3.9, 25], "900 K": [0.033, 0.33, 3.1, 21]}, "conductivity_over_relaxation_time_by_axis_1e18_per_ohm_m_s": {"a": {"300 K": [0.035, 0.35, 3.4, 19], "600 K": [0.031, 0.31, 2.9, 16], "900 K": [0.024, 0.24, 2.3, 13]}, "b": {"300 K": [0.055, 0.55, 5.4, 33], "600 K": [0.05, 0.5, 4.7, 28], "900 K": [0.039, 0.39, 3.7, 22]}, "c": {"300 K": [0.046, 0.45, 4.3, 34], "600 K": [0.041, 0.41, 4.0, 31], "900 K": [0.035, 0.35, 3.4, 26]}}, "undoped_seebeck_coefficient_microvolt_per_K": {"900 K": -164}, "undoped_seebeck_coefficient_with_scattering_by_density_of_states_microvolt_per_K": {"900 K": -552}, "undoped_seebeck_coefficient_by_axis_microvolt_per_K": {"a": {"900 K": -386}, "b": {"900 K": -204}, "c": {"900 K": 252}}, "undoped_conductivity_over_relaxation_time_1e18_per_ohm_m_s": {"900 K": 0.0017}, "undoped_conductivity_over_relaxation_time_by_axis_1e18_per_ohm_m_s": {"a": {"900 K": 0.0018}, "b": {"900 K": 0.0022}, "c": {"900 K": 0.0012}}, "undoped_carriers_of_each_sign_per_cm3": {"900 K": 2e+16}, "fermi_level_below_the_valence_band_top_eV": {"300 K": [-0.08, -0.02, 0.07, 0.29], "600 K": [-0.22, -0.1, 0.04, 0.26], "900 K": [-0.4, -0.22, -0.03, 0.22]}, "conductivity_mass_in_electron_masses": {"300 K": [0.62, 0.63, 0.65, 0.98], "600 K": [0.69, 0.69, 0.72, 1.1], "900 K": [0.86, 0.86, 0.91, 1.4]}, "seebeck_mass_in_electron_masses": {"300 K": [0.98, 0.98, 0.99, 1.3], "600 K": [1.0, 1.0, 1.0, 1.2], "900 K": [1.1, 1.1, 1.1, 1.2]}, "highest_power_factor_over_relaxation_time_1e10_W_per_m_K2_s": {"300 K": 6.5, "600 K": 17, "900 K": 26}, "doping_at_that_power_factor_per_cm3": {"300 K": 8e+19, "600 K": 2e+20, "900 K": 4e+20}, "seebeck_coefficient_at_that_power_factor_microvolt_per_K": {"300 K": 139, "600 K": 145, "900 K": 159}, "gap_of_these_bands_eV": 1.29}, "structure": {"cell": {"a": 3.924, "b": 15.401, "c": 7.515}, "sites": [["Bi", "4a", 0, 0.0577, 0], ["Bi", "4a", 0, 0.3298, 0.1389], ["O", "4a", 0, 0.1005, 0.7203], ["S", "4a", 0, 0.2989, 0.5002], ["S", "4a", 0, 0.4545, 0.8685]], "relaxed_in": "r²SCAN", "starting_structure": "a calculated one from the Alexandria database"}, "ground_state": {"method": "r²SCAN", "program": "dft", "energy_above_hull_meV_per_atom": 33, "magnetic_order": "none"}, "notes_on_the_results": {"notes": ["The bands are r²SCAN's, corrected by a fit to HSE06's own levels at 42 k-points. Near the edges the fit misses a point that is left out of it by about 3 meV, on average.", "The bands have a gap of 1.29 eV, against a gap of 1.01 eV in r²SCAN with spin–orbit coupling.", "Within 0.3 eV of their top, the valence bands have maxima at a point near k = (0.37, 1, 0) (2 valleys) and at Γ (one valley, 0.25 eV lower). Here k is in the reciprocal axes of the conventional cell. Valleys with a barrier of under 15 meV between them count as one.", "The undoped values hang on the gap, and the coefficient above all on the assumption that electrons and holes have the same relaxation time. At 900 K they hold only for a perfect crystal, since a real one's defects can outnumber so few carriers. At 300 and 600 K the gap is too wide for the sums to give them.", "The remaining notes are on the crystal's structure and ground state.", "The crystal lies 33 meV per atom above another structure of this formula, one from the Materials Project in space group P4/nmm."]}, "run_times": {"this_property": ["r²SCAN+SOC single point with band energies, 5 runs (10 atoms, 48 k-points): from 12 s (bands at 12 k-points) to 37 s (bands at 75 k-points) on 16 vCPUs (AMD EPYC), summing to 1.9 min.", "r²SCAN+SOC single point with band energies (10 atoms, 48 k-points, bands at 4 k-points): 25 s on 4 vCPUs (AMD EPYC).", "Gaussian-process model of a hybrid's correction to the bands, 3 runs: 2 s each on 4 vCPUs (AMD EPYC), summing to 6 s.", "HSE06+SOC single point with band energies, 2 runs (10 atoms, 36 k-points, light settings): 2.4 min (bands at 12 k-points) and 2.7 min (bands at 18 k-points) on 16 vCPUs (AMD EPYC).", "BoltzTraP2, band interpolation and Boltzmann transport (10 atoms, 14 bands, 185 irreducible k-points): 7 s on 4 vCPUs (AMD EPYC).", "BoltzTraP2, band interpolation and search for valleys (10 atoms, 14 bands, 185 irreducible k-points): 3 s on 4 vCPUs (AMD EPYC).", "Together these used 1.9 vCPU-hours."]}}